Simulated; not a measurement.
{"material": "Pd₅Al", "family": "alloyed compounds of solder joints and wire bonds", "design": {"compound": "Pd5Al", "pad_additive": "none", "pad_percent": 40, "solder_additive": "none", "solder_percent": 40}, "formula": "Pd5Al", "started_from": "a structure of the plain compound from a list of calculated crystals, which a learned potential may have relaxed", "space_group_of_that_start": "Pnma", "method": "r²SCAN, at 0 K, with the cell and atoms relaxed and without spin–orbit coupling", "check_against_measurements": {"summary": "For plain compounds the change of volume passed its check against diffraction, where differences between two missed by 1.6 percentage points (root mean square, 106 crystals), or 2.1 for those of Fe and Co (19). So did an additive's effect on it in alloys without Fe or Co, missing by 0.8 in 10 series. The heat was compared with calorimetry on 52 crystals, and on 11 additions, whose effects it missed by 3.7 kJ for each mole of atoms, against a bar of 2.5, and the energy above rivals is unchecked.", "properties": {"change of volume": {"bar": "missed, with an error in an additive's effect of 1.01 percentage points in alloys with Fe or Co, the only ones that missed, against a bar of 1 and 1.7 for predicting no change", "least_change_taken_as_resolved": "2.2 percentage points"}, "heat of reaction": {"bar": "missed, with an error in a change of 11 kJ for each mole of atoms, against a bar of 8 and 27 for predicting no change", "least_change_taken_as_resolved": "11.1 kJ/mol of atoms"}}}, "warnings": "The compound is in the lowest of the ordered structures that were tried, which isn't always the one that is known, and it may form only when hot or under pressure. Most measured compounds of Cu, Ni, Fe and Co give out more heat than is calculated, so a positive heat needn't mean that one doesn't form. The rivals are the elements and a list of binary compounds, calculated in the same way, with no solid solutions or ternary compounds. Phonons aren't tested.", "volume_change_on_forming_from_the_solid_elements_percent": -3.07, "heat_of_formation_kJ_per_mole_of_atoms": -45.73, "energy_above_its_rivals_kJ_per_mole_of_atoms": -5.3, "rivals_lowest_mixture_by_shares_of_the_atoms": {"Pd": 0.5, "Pd2Al": 0.5}, "largest_move_of_an_atom_on_relaxing_angstrom": 0.02, "largest_strain_of_the_cells_shape_percent": 0.2, "passes_the_test_of_stability": true, "test_of_stability": "On relaxing, no atom moves by over 0.6 Å and the cell's shape strains by at most 12%. The crystal also lies at most 5 kJ for each mole of atoms above its rivals, or, if the compound without additives already lies above its own rivals, at most 5 kJ more than that.", "volume_cubic_angstrom_per_atom": 14.624, "density_g_per_cm3": 10.58, "structure_before_relaxing": {"cell_angstrom": [[10.8934, 0.0, 0.0], [0.0, 4.035, 0.0], [0.0, 0.0, 8.1924]], "symbols": ["Al", "Al", "Al", "Al", "Pd", "Pd", "Pd", "Pd", "Pd", "Pd", "Pd", "Pd", "Pd", "Pd", "Pd", "Pd", "Pd", "Pd", "Pd", "Pd", "Pd", "Pd", "Pd", "Pd"], "fractional_positions": [[0.91873, 0.75, 0.11569], [0.58127, 0.25, 0.61569], [0.08127, 0.25, 0.88431], [0.41873, 0.75, 0.38431], [0.04187, 0.25, 0.21777], [0.20441, 0.75, 0.71477], [0.33704, 0.25, 0.54413], [0.66296, 0.75, 0.45587], [0.83704, 0.25, 0.95587], [0.79559, 0.25, 0.28523], [0.45813, 0.75, 0.71777], [0.07027, 0.25, 0.57089], [0.57027, 0.25, 0.92911], [0.70441, 0.75, 0.78523], [0.18333, 0.75, 0.38509], [0.42973, 0.75, 0.07089], [0.54187, 0.25, 0.28223], [0.95813, 0.75, 0.78223], [0.29559, 0.25, 0.21477], [0.16296, 0.75, 0.04413], [0.81667, 0.25, 0.61491], [0.92973, 0.75, 0.42911], [0.31667, 0.25, 0.88509], [0.68333, 0.75, 0.11491]]}, "structure_after_relaxing": {"cell_angstrom": [[10.8051, 0.0, 0.0], [-0.0, 3.9932, 0.0], [0.0, 0.0, 8.1344]], "symbols": ["Al", "Al", "Al", "Al", "Pd", "Pd", "Pd", "Pd", "Pd", "Pd", "Pd", "Pd", "Pd", "Pd", "Pd", "Pd", "Pd", "Pd", "Pd", "Pd", "Pd", "Pd", "Pd", "Pd"], "fractional_positions": [[0.92048, 0.75, 0.11389], [0.57952, 0.25, 0.61389], [0.07952, 0.25, 0.88611], [0.42048, 0.75, 0.38611], [0.04299, 0.25, 0.21782], [0.20316, 0.75, 0.71491], [0.33609, 0.25, 0.54418], [0.66391, 0.75, 0.45582], [0.83609, 0.25, 0.95582], [0.79684, 0.25, 0.28509], [0.45701, 0.75, 0.71782], [0.06969, 0.25, 0.57163], [0.56969, 0.25, 0.92837], [0.70316, 0.75, 0.78509], [0.18427, 0.75, 0.38515], [0.43031, 0.75, 0.07163], [0.54299, 0.25, 0.28218], [0.95701, 0.75, 0.78218], [0.29684, 0.25, 0.21491], [0.16391, 0.75, 0.04418], [0.81573, 0.25, 0.61485], [0.93031, 0.75, 0.42837], [0.31573, 0.25, 0.88515], [0.68427, 0.75, 0.11485]]}, "unused_percentage": "Where the design's additive is \"none\", nothing is added, and the percentage beside it has no effect.", "run_times": ["r²SCAN relaxation of the cell, 2 runs (24 atoms): 106 to 257 s each on 16 vCPUs (AMD EPYC).", "r²SCAN bands in the DFT code (24 atoms): 31 s on 16 vCPUs (AMD EPYC)."]}